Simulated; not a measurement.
{"formula": "HfTiS4", "space_group": "C2/m", "property": "Seebeck coefficient against doping and temperature", "of": {"carriers": "electrons"}, "method": {"name": "Boltzmann equation at a constant relaxation time, on r²SCAN's bands with spin–orbit coupling and without rVV10", "program": "The DFT code and BoltzTraP2 26.3.1", "known_error": "In our tests on 18 doped crystals with gaps under 1 eV in r²SCAN, it missed 76 measured coefficients by 24 μV/K in the median, and nine in ten by under 100."}, "notes": ["BoltzTraP2 interpolated the bands from 611 k-points that symmetry leaves distinct, and misses further points near the edges by about 1 meV.", "Each mass is that of one parabolic band with as many electrons and the same conductivity or Seebeck coefficient. Those are of the electrons alone, and count the undoped crystal's own among them.", "The values without an axis are for grains of all orientations side by side. In so low a symmetry the axes are the conductivity's principal ones, which are found anew at each doping and temperature.", "While one sign of carrier conducts, the coefficient depends on how the relaxation time changes with energy, and not on its length. The second set of values has scattering in proportion to the density of states, which in doped crystals missed measurements by more, nearly always falling short, and sometimes had the wrong sign.", "Doping only moves the Fermi level in the static crystal's bands, which is crude at 10²¹ per cm³. Phonon drag and polarons are left out, and whether the crystal can be so doped or so heated isn't calculated."], "caution": "Some of these results are doubtful; see the notes after them.", "structure": {"cell": {"a": 13.117, "b": 3.528, "c": 6.107, "beta": 117.63}, "sites": [["Hf", "2a", 0, 0, 0], ["Ti", "2d", 0, 0.5, 0.5], ["S", "4i", 0.1209, 0, 0.7768], ["S", "4i", 0.3764, 0, 0.6996]], "relaxed_in": "r²SCAN+rVV10", "starting_structure": "a calculated one from the Alexandria database"}, "values": {"net_doping_per_cm3": [1e+18, 1e+19, 1e+20, 1e+21], "seebeck_coefficient_microvolt_per_K": {"300 K": [-562, -368, -200, -80], "600 K": [-219, -482, -305, -139], "900 K": [60, -106, -343, -179]}, "seebeck_coefficient_with_scattering_by_density_of_states_microvolt_per_K": {"300 K": [-438, -246, -93, -37], "600 K": [-137, -368, -199, -76], "900 K": [160, 24, -244, -113]}, "seebeck_coefficient_by_axis_microvolt_per_K": {"best conducting": {"300 K": [-552, -359, -194, -84], "600 K": [-463, -490, -304, -140], "900 K": [-159, -290, -351, -174]}, "second": {"300 K": [-586, -393, -222, -79], "600 K": [-196, -501, -319, -147], "900 K": [362, -139, -362, -196]}, "third": {"300 K": [-563, -367, -182, -46], "600 K": [276, -366, -262, -95], "900 K": [47, 322, -201, -132]}}, "conductivity_over_relaxation_time_1e18_per_ohm_m_s": {"300 K": [0.038, 0.38, 3.5, 29], "600 K": [0.071, 0.32, 3.0, 26], "900 K": [0.74, 0.75, 2.7, 24]}, "conductivity_over_relaxation_time_by_axis_1e18_per_ohm_m_s": {"best conducting": {"300 K": [0.075, 0.74, 6.8, 54], "600 K": [0.11, 0.59, 5.7, 50], "900 K": [0.91, 1.1, 5.0, 45]}, "second": {"300 K": [0.027, 0.27, 2.8, 27], "600 K": [0.057, 0.27, 2.6, 24], "900 K": [0.69, 0.65, 2.5, 23]}, "third": {"300 K": [0.012, 0.11, 1.1, 5.8], "600 K": [0.05, 0.085, 0.74, 4.8], "900 K": [0.62, 0.52, 0.6, 4.0]}}, "undoped_seebeck_coefficient_microvolt_per_K": {"300 K": 70, "600 K": 75, "900 K": 79}, "undoped_seebeck_coefficient_with_scattering_by_density_of_states_microvolt_per_K": {"300 K": -251, "600 K": 121, "900 K": 174}, "undoped_seebeck_coefficient_by_axis_microvolt_per_K": {"best conducting": {"300 K": 818, "600 K": -270, "900 K": -141}, "second": {"300 K": -626, "600 K": 497, "900 K": 372}, "third": {"300 K": -56, "600 K": 14, "900 K": 60}}, "undoped_conductivity_over_relaxation_time_1e18_per_ohm_m_s": {"300 K": 0.0001, "600 K": 0.067, "900 K": 0.75}, "undoped_conductivity_over_relaxation_time_by_axis_1e18_per_ohm_m_s": {"best conducting": {"300 K": 0.00013, "600 K": 0.079, "900 K": 0.9}, "second": {"300 K": 0.00012, "600 K": 0.072, "900 K": 0.71}, "third": {"300 K": 6.1e-05, "600 K": 0.05, "900 K": 0.62}}, "undoped_carriers_of_each_sign_per_cm3": {"300 K": 1300000000000000.0, "600 K": 9.3e+17, "900 K": 1.1e+19}, "fermi_level_above_the_conduction_band_bottom_eV": {"300 K": [-0.09, -0.03, 0.04, 0.16], "600 K": [-0.24, -0.14, -0.02, 0.14], "900 K": [-0.27, -0.24, -0.1, 0.1]}, "conductivity_mass_in_electron_masses": {"300 K": [0.74, 0.75, 0.79, 0.98], "600 K": [0.91, 0.91, 0.93, 1.1], "900 K": [1.1, 1.1, 1.1, 1.2]}, "seebeck_mass_in_electron_masses": {"300 K": [1.7, 1.7, 2.1, 2.8], "600 K": [2.4, 2.4, 2.5, 2.7], "900 K": [2.6, 2.6, 2.6, 2.7]}, "highest_power_factor_over_relaxation_time_1e10_W_per_m_K2_s": {"300 K": 19, "600 K": 51, "900 K": 77}, "doping_at_that_power_factor_per_cm3": {"300 K": 5e+20, "600 K": 1e+21, "900 K": 1e+21}, "seebeck_coefficient_at_that_power_factor_microvolt_per_K": {"300 K": -108, "600 K": -141, "900 K": -179}, "gap_of_these_bands_eV": 0.55}, "ground_state": {"method": "r²SCAN+rVV10", "program": "dft", "energy_above_hull_meV_per_atom": 18, "magnetic_order": "none"}, "notes_on_the_results": {"notes": ["The undoped crystal's own electrons and holes change the coefficient by 10 μV/K or more up to 10¹⁹ per cm³ at 600 K and up to 10²⁰ at 900 K, and the second set's often at heavier doping and lower temperature too. Those values, of which some even have their sign reversed, hang on the gap, and on giving electrons and holes the same relaxation time. r²SCAN usually makes a gap too narrow. HSE06 gives these bands a gap of 1.09 eV.", "The bands have a gap of 0.55 eV, against a gap of 0.57 eV without spin–orbit coupling.", "Within 0.3 eV of their bottom, the conduction bands have minima at Γ (one valley), at the zone-boundary point k = (0.5, 0.5, −0.5) (2 valleys, 0.05 eV higher) and at a point near k = (0, 0.5, 0.5) (2 valleys, 0.29 eV higher). Here k is in the reciprocal axes of the conventional cell. Valleys with a barrier of under 15 meV between them count as one.", "The undoped values hang on the gap, and the coefficient above all on the assumption that electrons and holes have the same relaxation time. At 300 K the two sets disagree even in its sign, so the bands alone don't settle it. At 300 K they hold only for a perfect crystal, since a real one's defects can outnumber so few carriers. At 300 K the coefficient can be tens of μV/K off, since the sums count no state over 18 kT from the Fermi level.", "The highest power factor is sought among the dopings of 10¹⁷ to 10²¹ per cm³ that give the coefficient the carriers' own sign, and leave the Fermi level within 0.5 eV of the gap. At 900 K it is still rising at one of those limits.", "The remaining notes are on the crystal's structure and ground state.", "At its size, the gap in r²SCAN+rVV10 is typically 20 to 40% too narrow, by our tests, and can be under half the real one."]}, "run_times": {"this_property": ["r²SCAN single point, 2 runs (6 atoms): 8 s (80 k-points) and 11 s (288 k-points) on 4 vCPUs (AMD EPYC).", "r²SCAN single point with band energies (6 atoms, 200 k-points, bands at 285 k-points): 8 s on 16 vCPUs (AMD EPYC).", "r²SCAN single point with band energies (6 atoms, 200 k-points, bands at 46 k-points): 15 s on 4 vCPUs (AMD EPYC).", "r²SCAN+SOC single point with band energies, 3 runs (6 atoms, 135 k-points): from 6 s (bands at 85 k-points) to 49 s (bands at 261 k-points) on 16 vCPUs, summing to 84 s.", "BoltzTraP2, band interpolation and Boltzmann transport (6 atoms, 7 bands, 611 irreducible k-points): 11 s on 4 vCPUs (Intel Xeon).", "BoltzTraP2, band interpolation and search for valleys (6 atoms, 7 bands, 611 irreducible k-points): 6 s on 4 vCPUs (Intel Xeon).", "Together these used 28 vCPU-minutes."]}}